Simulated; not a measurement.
{"formula": "MgNi2In2", "space_group": "Pmmn", "property": "electric field gradients and quadrupole couplings", "method": {"name": "r²SCAN", "program": "our DFT code", "known_error": "In our tests on 74 crystals, 83 quadrupole couplings of various elements lay typically 10% from the measured ones, and within 25% four times in five, though small ones can be far off."}, "notes": ["The gradients are for atoms at rest. Vzz is the tensor's principal value of largest size. A coupling is the size of eQVzz/h, for the isotope's tabulated quadrupole moment Q (Stone, IAEA, INDC(NDS)-0833, 2021). A site's number counts its element's sites in the structure's order.", "Spin–orbit coupling is left out, which can move the gradients at and beside In. In our tests it moved some heavy elements' by next to nothing, and Bi's in Bi₂Se₃ by over half."], "caution": "Some of these results are doubtful; see the notes after them.", "values": {"sites": {"Mg": {"Vzz_1e21_V_per_m2": -1.34, "asymmetry": 0.89, "isotope": "25Mg", "quadrupole_coupling_size_MHz": 6.44, "highest_NQR_line_MHz": 1.74}, "Ni1": {"Vzz_1e21_V_per_m2": -1.38, "asymmetry": 0.51, "isotope": "61Ni", "quadrupole_coupling_size_MHz": 5.41, "highest_NQR_line_MHz": 2.82}, "Ni2": {"Vzz_1e21_V_per_m2": -1.33, "asymmetry": 0.09, "isotope": "61Ni", "quadrupole_coupling_size_MHz": 5.22, "highest_NQR_line_MHz": 2.62}, "In1": {"Vzz_1e21_V_per_m2": -3.57, "asymmetry": 0.23, "Vzz_axis": "along c", "isotope": "115In", "quadrupole_coupling_size_MHz": 66.6, "highest_NQR_line_MHz": 11.1}, "In2": {"Vzz_1e21_V_per_m2": -11.0, "asymmetry": 0.71, "Vzz_axis": "along a", "isotope": "115In", "quadrupole_coupling_size_MHz": 205, "highest_NQR_line_MHz": 32.7}}}, "structure": {"origin_choice": 2, "cell": {"a": 4.314, "b": 4.334, "c": 9.208}, "sites": [["Mg", "2a", 0.25, 0.25, 0.1704], ["Ni", "2b", 0.25, 0.75, 0.0117], ["Ni", "2b", 0.25, 0.75, 0.3296], ["In", "2a", 0.25, 0.25, 0.4985], ["In", "2a", 0.25, 0.25, 0.8323]], "relaxed_in": "r²SCAN", "starting_structure": "a calculated one from the Alexandria database"}, "ground_state": {"method": "r²SCAN", "program": "our DFT code", "energy_above_hull_meV_per_atom": 42, "magnetic_order": "none"}, "notes_on_the_results": {"notes": ["By Löwdin's projections, In1's p orbital along the axis of Vzz holds 0.85 electrons, and the two across it 0.70 each on average; In2's p orbital along the axis of Vzz holds 1.03 electrons, and the two across it 0.88 each on average. These counts move charge from anions to cations, so they compare only between sites with like neighbours, and to about 0.03 electron. In our tests an imbalance of under 0.2 electron followed the gradient poorly.", "The gradient at Ni1 and Ni2 is less sure than the known error says. In our repeats of gradients over 0.3 × 10²¹ V/m² that passed our other checks, our DFT code's and VASP's sizes differed by over a quarter at 17 of 48 sites of Ni and 12 of 44 of Ir, against 4% of all others.", "At Mg, Ni1 and Ni2, a coarser mesh of k-points may change the gradient by up to a quarter, or by 0.04 × 10²¹ V/m² where it is small.", "Where the asymmetry is near 1, Vzz's sign and axis say little.", "The remaining notes are on the crystal's structure and ground state.", "Another structure of this formula, one built by analogy with a form of MgPd₂In₂, in space group P-3m1, lies 37 meV per atom below the crystal."]}, "run_times": {"this_property": ["Our DFT code, r²SCAN single point with electric field gradients, 2 runs (10 atoms): 13 s (1,100 k-points) and 26 s (2,310 k-points) on 16 vCPUs (AMD EPYC).", "Our DFT code, r²SCAN single point (10 atoms, 512 k-points): 35 s on 4 vCPUs (AMD EPYC).", "Together these used 13 vCPU-minutes."]}}